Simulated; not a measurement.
{"formula": "LiAgZrSe3", "space_group": "P2_1/m", "property": "band gap", "method": {"name": "HSE06, without phonons or spin–orbit coupling, but for the values that name the coupling", "program": "dft", "known_error": "In our tests on nine compounds of Cu with an early transition metal, HSE06 was usually too wide, by 0.3 eV on average, and in two such oxides of Ag it was within 0.25."}, "notes": ["HSE06's band edges were sought on its k-mesh, at points where the ground state's bands lie at or near their edges, and where its own levels pointed to a narrower gap. So a place that symmetry doesn't fix is usually taken from those bands, and is only rough.", "Coordinates of k are in the reciprocal axes of the conventional cell."], "values": {"band_gap_eV": 1.55, "gap_type": "indirect", "valence_top_at": "Γ", "conduction_bottom_at": "zone-boundary point k = (0, 0, 0.5)", "least_direct_gap_eV": 1.6, "least_direct_gap_at": "near k = (0.04, 0, −0.39)", "band_gap_with_spin_orbit_eV": 1.51}, "structure": {"cell": {"a": 7.98, "b": 3.868, "c": 9.162, "beta": 101.87}, "sites": [["Li", "2e", 0.1422, 0.25, 0.1457], ["Ag", "2e", 0.436, 0.25, 0.894], ["Zr", "2e", 0.8172, 0.25, 0.3395], ["Se", "2e", 0.3903, 0.25, 0.6113], ["Se", "2e", 0.7808, 0.25, 0.0373], ["Se", "2e", 0.9313, 0.25, 0.6512]], "relaxed_in": "r²SCAN", "starting_structure": "a calculated one from the Open Quantum Materials Database"}, "ground_state": {"method": "r²SCAN", "program": "dft", "energy_above_hull_meV_per_atom": 49, "band_gap_eV": 1.12, "magnetic_order": "none"}, "notes_on_the_results": {"notes": ["The gap with spin–orbit coupling is HSE06's, less the 0.04 eV that the coupling takes from the gap in r²SCAN on this structure."]}, "run_times": {"this_property": ["HSE06 single point with band energies (12 atoms, 70 k-points, bands at 5 k-points): 30 s on 16 vCPUs (AMD EPYC).", "r²SCAN+SOC single point with band energies (12 atoms, 36 k-points, with a search for the band edges over many further k-points): 31 s on 16 vCPUs (Intel Xeon).", "Together these used 16 vCPU-minutes.", "Of these, the runs added for a study of the band edges with spin–orbit coupling (methods run: r²SCAN+SOC) used 8.3 vCPU-minutes.", "A calculation may also rest on runs that weren't added for it."]}}